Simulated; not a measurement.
{"formula": "ZrCoSb", "space_group": "F-43m", "property": "sound speeds, the Debye temperature, and rough estimates of the thermal conductivity", "method": {"name": "Christoffel's equation for sound, starting from the crystal as relaxed in revPBE+D3", "program": "dft", "run_in": "revPBE+D3", "by_quantity": ["Debye temperature, longitudinal speed of sound, transverse speed of sound: revPBE+D3, from the elastic constants"], "in_general": "The elastic constants, from strained cells in the ground state's own method, give the speeds and the Debye temperature. Cahill's model gives the conductivity of a glass, and Slack's formula a rough one for the crystal, with no scattering calculated and the anharmonicity guessed from Poisson's ratio. In our test on 51 measured crystals, with r²SCAN's elastic constants, Slack's was typically off by a factor of 2.6, either way. The ground state's own program gives the stresses. Our own scripts fit the elastic constants to them, and apply the published formulas."}, "structure": {"cell": {"a": 5.999}, "sites": [["Zr", "4a", 0, 0, 0], ["Co", "4c", 0.25, 0.25, 0.25], ["Sb", "4b", 0.5, 0.5, 0.5]], "relaxed_in": "revPBE+D3", "starting_structure": "a calculated one from the Open Quantum Materials Database"}, "values": {"longitudinal_sound_speed_of_a_polycrystal_in_km/s": 5.7, "shear_sound_speed_of_a_polycrystal_in_km/s": 3.28, "Debye_mean_of_the_sound_speeds_in_km/s": 3.63, "highest_sound_speed_in_any_direction_in_km/s": 6.02, "lowest_sound_speed_in_any_direction_in_km/s": 3.03, "acoustic_impedance_of_a_polycrystal_in_MRayl": 47.7, "Debye_temperature_from_the_elastic_constants_in_K": 412, "least_lattice_thermal_conductivity_at_300_K_by_Cahill's_model_in_W/(m_K)": 0.88, "lattice_thermal_conductivity_at_300_K_by_Slack's_formula_in_W/(m_K)": 37.1}, "notes_on_the_results": {"notes": ["Sound, from the elastic constants by the DFT code's revPBE+D3: in a polycrystal 5.70 km/s lengthwise and 3.28 in shear, from a bulk modulus of 152 GPa, a shear modulus of 89.9 GPa and a density of 8.37 g/cm³. Its acoustic impedance is 47.7 MRayl.", "The three waves' speeds in km/s are 6.02, 3.03 and 3.03 along a. Over all directions they range from 3.03 to 6.02.", "Debye temperature: 412 K, from a mean speed of 3.63 km/s, which is over the single crystal's directions and weights the slowest waves most.", "Cahill's model gives 0.88 W/(m K) at 300 K for the conductivity that its lattice would have as a glass, which is roughly the least that it could have.", "Slack's formula gives 37 W/(m K) at 300 K, for 3 atoms in the primitive cell and a Grüneisen parameter of 1.52, which is only guessed from Poisson's ratio, 0.25. No scattering of phonons was calculated."]}, "run_times": {"this_calculation": ["revPBE+D3 relaxation in a fixed cell for the elastic constants, 2 runs (3 atoms, 7×7×7 k-mesh): 5 s (3 steps) and 5 s (4 steps) on 4 vCPUs (AMD EPYC)."]}}